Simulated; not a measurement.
{"formula": "Sr2RuRhSi2", "space_group": "P-4m2", "property": "orbital make-up of the electronic states", "method": {"name": "r²SCAN, with Löwdin's projections of the states", "program": "our DFT code", "known_error": "In our tests on 61 crystals, our DFT code and VASP agreed within 0.05 eV on a centre and 1 point on a share nine times in ten, but another choice of orbitals often changes a share by 10 to 60% of itself, and typically moves a centre by 0.1 eV, or by 0.3 for an early metal's d and 0.7 for a metal's p."}, "notes": ["Our DFT code projects the states on free atoms' orbitals, made orthogonal by Löwdin's method, and our own script averages over energy, so counts and shares are approximate.", "A shell's centre is the mean energy of the middle 80% of its filled states, over all its element's atoms, and its marks are the means around their 10% and 90% points. Its count includes its share of the bonds, so a formally empty shell has one too.", "Energies are from the Fermi level, and states are counted down to −12 eV, or −17 for Si 3p. A shell may have gaps between its marks, so its centre is a mean and needn't be a level. Weight in a distant band can pull a mark far out, and the centre too.", "Densities of states are of both spins, and are converged to about 5%, except beside narrow peaks and in dips. Those at the Fermi level are averaged over about 0.1 eV, so beside a steep edge they take in its tail.", "The rest of the states lies in shells that aren't named, such as most elements' outer s, or in no orbital, as between the atoms. Most metals' empty p shells aren't projected on, so their neighbours' counts and shares take in part of that weight.", "The empty d shell of Sr is projected on for the shares, and not for the counts.", "The d shell of Sr is wide enough to take in part of the neighbours' states, so its weight at the Fermi level can be too high."], "caution": "The crystal's structure or ground state is in some doubt; see the notes after the results.", "values": {"filled_shells": {"Ru 4d": {"electrons_per_atom": 7.7, "centre_eV": -2.61, "lower_mark_eV": -5.2, "upper_mark_eV": -1.0}, "Rh 4d": {"electrons_per_atom": 8.5, "centre_eV": -3.23, "lower_mark_eV": -5.3, "upper_mark_eV": -1.4}, "Si 3p": {"electrons_per_atom": 3.1, "centre_eV": -3.12, "lower_mark_eV": -4.9, "upper_mark_eV": -0.7}}, "states_at_the_fermi_level_per_eV_per_atom": 0.41, "mean_states_per_eV_per_atom_in_ranges_from_the_fermi_level": {"−1.5 to 0 eV": 0.62, "−0.3 to 0 eV": 0.48, "0 to 0.3 eV": 0.49, "0 to 1.5 eV": 0.59}, "shares_at_the_fermi_level_percent": {"Sr 4d": 41, "Si 3p": 20, "Ru 4d": 16, "Rh 4d": 8, "the rest": 15}, "states_at_the_fermi_level_per_eV_per_atom_of_its_element": {"Sr 4d": 0.5, "Ru 4d": 0.39, "Rh 4d": 0.19, "Si 3p": 0.24}}, "structure": {"cell": {"a": 4.175, "c": 8.55}, "sites": [["Sr", "2g", 0, 0.5, 0.2993], ["Ru", "1a", 0, 0, 0], ["Rh", "1b", 0.5, 0.5, 0], ["Si", "2g", 0, 0.5, 0.8684]], "relaxed_in": "r²SCAN", "starting_structure": "a calculated one from the Open Quantum Materials Database"}, "ground_state": {"method": "r²SCAN", "program": "our DFT code", "energy_above_hull_meV_per_atom": 0, "magnetic_order": "ferromagnetic"}, "notes_on_the_results": {"notes": ["Within 1.5 eV of the Fermi level the density of states, per eV and atom and averaged over about 0.1 eV, is highest (1.60) at the lower end of that range. Within 1.5 eV of the Fermi level it is lowest (0.31) at −0.50 eV.", "The remaining notes are on the crystal's structure and ground state.", "DFT often gives a metal weak moments that the real one lacks, so this one's may not be real."]}, "run_times": {"this_property": ["Our DFT code, r²SCAN single point with density of states, 4 runs (6 atoms, 2,048-point k-mesh for the density of states, spin-polarised): from 36 s (324 k-points) to 61 s (1,183 k-points) on 16 vCPUs (AMD EPYC), summing to 3.2 min.", "Of these, the runs added for the analysis of the shells (methods run: r²SCAN) used 25 vCPU-minutes.", "Of these, the runs added for the analysis of the Fermi level (methods run: r²SCAN) used 26 vCPU-minutes.", "A calculation may also rest on runs that weren't added for it."]}}